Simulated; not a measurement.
{"material": "amorphous Si₁₁Te₅₇S₃₂", "nominal_atomic_percent": {"S": 32.0, "Si": 11.0, "Te": 57.0}, "how_its_cells_were_made": "A learned potential (a NEP) cooled 6 melts of about 100 atoms (starting temperature 1200 K) at 0.7 K/ps, under 0.3 GPa, and another, PET-MAD, annealed them. VASP, in r²SCAN+rVV10 without spin, then relaxed each glass's atoms and volume at 0 K. The melts were cooled under a load, which was chosen to bring six trial glasses near their measured densities. So fast a quench leaves more disorder than a real glass has, and the composition may really crystallise or unmix.", "caution": "Some of these results are doubtful; see the notes after them.", "cell": "Number 3 of 6. One cell's values scatter about the glass's.", "atoms_in_the_cell": {"S": 32, "Si": 11, "Te": 57}, "structure": {"method": "A learned potential's quench, last relaxed in r²SCAN+rVV10 by our DFT code.", "cubic_cell_side_angstrom": 14.778, "positions_angstrom": {"S": [[6.4, 4.7, 12.37], [1.23, 3.36, 2.75], [0.34, 13.59, 1.19], [4.74, 7.14, 10.41], [7.43, 12.19, 1.48], [13.93, 5.46, 12.39], [2.97, 6.5, 2.93], [7.2, 5.66, 8.97], [5.37, 1.31, 12.89], [14.53, 6.99, 3.16], [3.34, 1.01, 1.16], [1.49, 7.92, 5.76], [4.4, 3.56, 10.1], [6.36, 7.24, 3.36], [7.82, 8.82, 0.27], [0.45, 10.65, 14.2], [2.06, 0.1, 13.12], [6.06, 8.64, 7.36], [14.31, 2.55, 14.7], [8.5, 2.75, 1.36], [7.8, 9.1, 10.04], [9.48, 9.53, 6.83], [5.51, 6.17, 0.45], [3.1, 3.55, 13.44], [4.86, 9.62, 1.29], [3.27, 12.34, 0.6], [2.47, 4.11, 5.64], [0.76, 11.41, 8.76], [4.84, 3.83, 3.05], [1.24, 10.49, 2.86], [6.15, 11.58, 13.38], [6.66, 0.81, 9.84]], "Si": [[7.72, 9.88, 8.0], [4.95, 5.87, 2.49], [3.48, 1.51, 13.88], [1.3, 11.63, 1.16], [2.83, 4.48, 3.58], [5.7, 5.22, 10.42], [6.58, 10.57, 0.41], [2.2, 14.16, 0.35], [6.44, 7.67, 9.21], [4.84, 3.26, 12.2], [6.21, 7.96, 1.34]], "Te": [[8.95, 13.86, 13.62], [9.29, 2.53, 11.55], [12.93, 10.13, 2.06], [7.43, 0.67, 1.88], [11.86, 12.78, 6.73], [11.71, 6.79, 0.31], [13.27, 8.62, 11.09], [8.93, 6.33, 5.63], [12.92, 11.3, 11.93], [2.66, 7.28, 7.68], [1.0, 12.57, 4.92], [11.32, 8.97, 3.95], [2.16, 12.76, 10.32], [11.27, 3.15, 9.61], [14.15, 14.69, 10.07], [4.22, 11.3, 5.1], [13.02, 14.4, 12.69], [7.76, 2.11, 7.69], [14.38, 4.99, 1.83], [10.92, 2.35, 1.23], [8.52, 3.56, 5.16], [10.71, 8.17, 12.86], [0.44, 8.27, 0.06], [3.46, 14.25, 8.23], [13.51, 1.19, 4.38], [4.13, 13.59, 3.64], [4.38, 10.07, 12.57], [1.2, 5.99, 11.27], [7.41, 12.37, 7.63], [14.29, 5.75, 8.44], [10.5, 4.23, 13.56], [11.07, 6.05, 7.38], [13.81, 10.94, 6.07], [10.84, 11.09, 0.43], [10.17, 6.68, 2.69], [10.32, 14.36, 11.22], [10.8, 11.65, 10.15], [7.52, 13.52, 10.53], [0.99, 9.22, 9.79], [9.19, 11.03, 2.85], [13.96, 6.85, 5.62], [11.25, 8.8, 8.38], [2.48, 7.08, 13.59], [4.46, 11.15, 10.08], [9.97, 5.98, 11.34], [11.07, 14.15, 0.6], [7.59, 0.58, 4.65], [4.85, 0.82, 5.4], [7.0, 11.06, 5.08], [4.37, 5.26, 6.58], [10.31, 1.11, 7.99], [11.46, 14.12, 4.35], [13.47, 3.0, 12.61], [13.91, 3.15, 7.58], [12.62, 3.82, 5.17], [1.21, 0.0, 6.76], [0.69, 2.32, 10.47]]}}, "density": {"method": "The volume that VASP's r²SCAN+rVV10 gave after the learned potential's quench.", "known_error": "It was about 4% under the measured density in 32 chalcogenide glasses and films.", "g_per_cm3": 4.43}, "thermal_conductivity": {"method": "Calculated by the harmonic theory of Allen and Feldman, in r²SCAN+rVV10 without spin, by our plane-wave PAW DFT code. That relaxed the cell's atoms again at its volume, to 0.003 eV/Å, and found its force constants by perturbation theory, at 300 eV and Γ. They were interpolated to 4×4×4 wavevectors. The long-ranged forces of the Born charges are left out in this cell, where the filled and empty levels at that k-point, which may be a defect's, lie within 0.5 eV, and the levels there are smeared by 0.05 eV. A mode's diffusivity sums its couplings to the others by the heat flux, and we gave that sum's delta function a Gaussian's standard deviation of 0.38 meV, which is four spacings of the lower half of the modes. The modes have Bose–Einstein statistics, and the structure is frozen at every temperature. Anharmonicity, the long free paths of sound waves, any electrons' heat and a film's interfaces are left out.", "known_error": "It usually reads low, and it failed its check on changes. For about 35 chalcogenide glasses and films at room temperature, it gave a median of about 0.75 of the measured value, and 0.6 to 1.15 for eight in ten. Most bulk selenides read about 0.7, as did Ge₂Sb₂Te₅, the best-measured film, while one laboratory's films and two Te-rich glasses mostly read high. It followed the changes among bulk Ge–Ga–Se glasses, but among like tellurides it did worse than assuming none. Other temperatures are unchecked, and many such glasses soften or crystallise below 600 K.", "at_300_k_w_per_m_k": 0.14, "along_x_y_and_z_at_300_k_w_per_m_k": [0.117, 0.156, 0.146], "by_temperature_w_per_m_k": {"100 K": 0.129, "150 K": 0.135, "200 K": 0.137, "250 K": 0.139, "300 K": 0.14, "400 K": 0.14, "500 K": 0.141, "600 K": 0.141}}, "notes_on_the_results": {"caution": ["Some or all of this glass's cells have partly unmixed, into domains about as wide as a cell. So the values can depend on the cell's size, and needn't be a uniform glass's. "]}, "run_times": ["r²SCAN+rVV10 relaxation, perturbation theory and Allen–Feldman sums in our DFT code (100 atoms): 834 s on 16 vCPUs (AMD EPYC)."]}